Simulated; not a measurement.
{"formula": "ZnC", "space_group": "P-3m1", "property": "Bader charges", "method": {"name": "r²SCAN+rVV10, with Bader's analysis of the density", "program": "our DFT code", "known_error": "In our tests on over 100 crystals, our DFT code's and VASP's mean charges of an element differed by 0.01 e in the median, and by about 0.3 e at most, in perchlorates, where our DFT code's match a calculation with all the electrons."}, "notes": ["A Bader charge is not an oxidation state: in a salt it's usually smaller, and in an alloy it also counts how the atoms share the space.", "Our own script averages the atoms' charges, and gives any maximum of the density on a bond between two like atoms of a non-metal or metalloid to those atoms.", "Electrons between the atoms, as in an electride, count as an atom's unless the density has a maximum there."], "values": {"mean_charges_e": {"Zn": 0.01, "C": -0.01}, "mean_basin_volumes_Å3": {"Zn": 16.4, "C": 9.0}}, "structure": {"cell": {"a": 2.478, "c": 9.581}, "sites": [["Zn", "2d", "1/3", "2/3", 0.1359], ["C", "2d", "1/3", "2/3", 0.5]], "relaxed_in": "r²SCAN+rVV10", "starting_structure": "a calculated one from the Alexandria database"}, "ground_state": {"method": "r²SCAN+rVV10", "program": "our DFT code", "energy_above_hull_meV_per_atom": 85, "magnetic_order": "none"}, "run_times": {"this_property": ["Our DFT code, r²SCAN+rVV10 single point with Bader charges (4 atoms, 5,103 k-points): 16 s on 4 vCPUs (AMD EPYC)."]}}